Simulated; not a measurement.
{"formula": "Sr2FeO3F", "space_group": "P4/nmm", "property": "phonon spectrum", "method": {"name": "harmonic phonons by finite displacements in r²SCAN+U", "program": "Our DFT code for the forces and phonopy 4.13 for the interpolation, with our own scripts for the force constants and sums", "known_error": "In our tests of r²SCAN, 11 of 136 crystals with a measured structure had an imaginary mode, and in 7 crystals whose lowest mode was at 20i to 73i cm⁻¹, VASP's lay within 9 cm⁻¹ of it."}, "notes": ["The force constants are from frozen waves at 10 distinct wavevectors, on a superlattice that is at least 10 Å across.", "Its magnetic state has less symmetry than its space group, as has any distortion that comes with it, which can split modes, and where it makes two kinds of one named point, the softer is listed.", "The LO–TO splitting is from Born charges and ε∞ found by perturbation theory in our DFT code with PBEsol+U, on the crystal as relaxed in PBEsol+U, with a U of 3.5 eV on Fe, so the longitudinal modes and the highest frequency are less sure than the rest.", "The optical frequencies at Γ are without the shift of the longitudinal modes.", "The zone's boundary is listed only where a wave doubles the cell.", "The dispersion's lines are in the reciprocal axes of the conventional cell, and run from Γ up to the wave that doubles the primitive cell. A point with * is interpolated, which is least sure for the lowest branches, and can make a real mode imaginary. At ζ = 0 the longitudinal modes have their shift for that direction. The moments make some equivalent directions unlike. Each line is only one of those, and its indices don't say which.", "A negative frequency is an imaginary one.", "The remaining notes are on the crystal's structure and ground state.", "In our tests on oxides, the gap in r²SCAN with a U missed measured ones by 0.5 eV on average, and was about as often too wide as too narrow.", "r²SCAN+U can choose the wrong magnetic order, or give one to a crystal that really has none."], "caution": "Some of these results are doubtful; see the notes after them.", "values": {"has_imaginary_modes": null, "highest_frequency_cm-1": 710, "optical_frequencies_at_gamma_cm-1": [56, 56, 87, 87, 98, 98, 107, 107, 138, 143, 143, 144, 169, 169, 182, 183, 186, 206, 227, 231, 231, 253, 253, 258, 258, 276, 284, 326, 326, 326, 326, 428, 467, 583, 583, 583, 583, 625, 625], "highest_longitudinal_frequency_at_gamma_cm-1": 663, "frequencies_at_zone_boundary_cm-1": {"M": [-9, -9, 96, 96, 117, 117, 130, 130, 132, 132, 150, 150, 158, 158, 164, 164, 191, 191, 205, 205, 215, 216, 223, 223, 269, 269, 324, 324, 336, 336, 362, 362, 368, 368, 429, 429, 496, 496, 542, 542, 710, 710], "Z": [29, 29, 45, 45, 66, 85, 87, 87, 98, 98, 109, 109, 142, 142, 175, 175, 176, 177, 186, 197, 197, 232, 232, 233, 253, 253, 258, 258, 276, 326, 326, 326, 326, 369, 469, 470, 583, 583, 583, 583, 625, 668], "A": [32, 32, 84, 85, 119, 119, 130, 130, 130, 130, 152, 152, 161, 161, 164, 164, 191, 191, 207, 207, 213, 213, 221, 221, 270, 270, 324, 324, 336, 336, 363, 363, 367, 367, 429, 429, 496, 496, 542, 542, 710, 710], "X": [96, 96, 98, 98, 105, 105, 112, 112, 123, 123, 127, 127, 149, 149, 167, 167, 186, 186, 211, 211, 248, 248, 250, 250, 261, 261, 321, 321, 345, 345, 372, 372, 374, 374, 452, 452, 547, 547, 562, 562, 653, 653], "R": [98, 98, 104, 104, 105, 105, 109, 109, 123, 123, 126, 126, 133, 133, 185, 185, 186, 186, 208, 208, 238, 238, 256, 256, 261, 261, 321, 321, 345, 345, 372, 372, 375, 375, 452, 452, 547, 547, 562, 562, 653, 653]}, "dispersion_cm-1": {"(ζ, 0, 0)": {"ζ = 0": [0, 0, 0, 56, 56, 87, 94, 98, 107, 107, 112, 138, 143, 143, 144, 169, 182, 183, 186, 193, 206, 227, 231, 237, 253, 253, 258, 258, 276, 284, 326, 326, 326, 428, 431, 467, 583, 583, 583, 625, 625, 654], "ζ = 1/4*": [67, 72, 87, 88, 95, 97, 103, 104, 106, 118, 118, 128, 138, 152, 158, 170, 175, 185, 202, 209, 216, 241, 245, 245, 261, 261, 276, 276, 303, 306, 346, 347, 394, 422, 423, 445, 544, 574, 574, 588, 660, 662], "ζ = 1/2": [96, 96, 98, 98, 105, 105, 112, 112, 123, 123, 127, 127, 149, 149, 167, 167, 186, 186, 211, 211, 248, 248, 250, 250, 261, 261, 321, 321, 345, 345, 372, 372, 374, 374, 452, 452, 547, 547, 562, 562, 653, 653]}, "(ζ, ζ, 0)": {"ζ = 0": [0, 0, 0, 56, 56, 87, 94, 98, 107, 107, 112, 138, 143, 143, 144, 169, 182, 183, 186, 193, 206, 227, 231, 237, 253, 253, 258, 258, 276, 284, 326, 326, 326, 428, 431, 467, 583, 583, 583, 625, 625, 654], "ζ = 1/4": [49, 80, 85, 87, 92, 103, 112, 118, 122, 122, 132, 141, 141, 151, 162, 170, 179, 192, 208, 213, 229, 244, 249, 253, 263, 269, 299, 307, 311, 317, 324, 328, 384, 398, 456, 475, 508, 508, 542, 574, 697, 697], "ζ = 1/2": [-9, -9, 96, 96, 117, 117, 130, 130, 132, 132, 150, 150, 158, 158, 164, 164, 191, 191, 205, 205, 215, 216, 223, 223, 269, 269, 324, 324, 336, 336, 362, 362, 368, 368, 429, 429, 496, 496, 542, 542, 710, 710]}, "(0, 0, ζ)": {"ζ = 0": [0, 0, 0, 56, 56, 87, 87, 98, 98, 107, 107, 138, 143, 143, 151, 169, 169, 182, 183, 186, 224, 227, 231, 231, 253, 253, 258, 258, 276, 326, 326, 326, 326, 370, 466, 467, 583, 583, 583, 583, 625, 663], "ζ = 1/4*": [18, 18, 38, 52, 52, 87, 87, 98, 98, 108, 108, 112, 143, 143, 171, 171, 173, 181, 181, 186, 214, 231, 231, 232, 253, 253, 258, 258, 276, 326, 326, 326, 327, 369, 468, 469, 583, 583, 583, 583, 624, 666], "ζ = 1/2": [29, 29, 45, 45, 66, 85, 87, 87, 98, 98, 109, 109, 142, 142, 175, 175, 176, 177, 186, 197, 197, 232, 232, 233, 253, 253, 258, 258, 276, 326, 326, 326, 326, 369, 469, 470, 583, 583, 583, 583, 625, 668]}}, "density_of_states": {"bin_width_cm-1": 40, "percent_of_modes": [1, 4, 16, 14, 9, 10, 10, 5, 7, 5, 2, 4, 2, 4, 3, 0, 2, 3], "percent_imaginary": "<0.1"}, "mean_frequency_cm-1": null, "zero_point_energy_meV_per_atom": null, "vibrational_entropy_J_per_K_mol_atoms": null, "isochoric_heat_capacity_J_per_K_mol_atoms": null}, "structure": {"origin_choice": 2, "cell": {"a": 3.865, "c": 13.154}, "sites": [["Sr", "2c", 0.25, 0.25, 0.1045], ["Sr", "2c", 0.25, 0.25, 0.3771], ["Fe", "2c", 0.25, 0.25, 0.7719], ["O", "2c", 0.25, 0.25, 0.9174], ["O", "4f", 0.75, 0.25, 0.2544], ["F", "2c", 0.25, 0.25, 0.5658]], "relaxed_in": "r²SCAN+U (U = 2.5 eV on Fe)", "starting_structure": "a measured one from the Crystallography Open Database"}, "ground_state": {"method": "r²SCAN+U", "program": "our DFT code", "energy_above_hull_meV_per_atom": 3, "magnetic_order": "antiferromagnetic"}, "notes_on_the_results": {"notes": ["It isn't settled whether any mode is imaginary. The lowest calculated mode is 9i cm⁻¹ at M. That mode's stiffness is within the calculation's noise of zero. It has 64% of its kinetic energy on F, 20% on Sr and 14% on O, and moves the atoms mostly perpendicular to c. F moves furthest.", "The sums over the modes don't count as values, since they need every mode to be real, which is in doubt. With every imaginary mode taken as a real one of the same size, the sums over the zone give a mean frequency of 269 cm⁻¹, a zero-point energy of 50.0 meV per atom, and at 298 K an entropy of 25.6 and a heat capacity of 21.1 J/(K·mol of atoms).", "The forces are those of its calculated antiferromagnetic order at 0 K."]}, "run_times": {"this_property": ["Our DFT code, r²SCAN+U single point, 86 runs (spin-polarised): from 13 s (28 atoms, 64 k-points) to 2.5 min (56 atoms, 32 k-points) on 16 vCPUs, summing to 77 min.", "Our DFT code, PBEsol+U single point (28 atoms, 32 k-points, spin-polarised): 18 s on 4 vCPUs (AMD EPYC).", "Our DFT code, PBEsol+U single point (28 atoms, 100 k-points, spin-polarised): 13 s on 16 vCPUs (AMD EPYC).", "Our DFT code, PBEsol+U relaxation (28 atoms, 32 k-points, spin-polarised, 8 steps): 16 s on 16 vCPUs (AMD EPYC).", "Our DFT code, PBEsol+U single point with band energies, 2 runs (28 atoms, 100 k-points, spin-polarised): 15 s (bands at 12 k-points) and 24 s (bands at 39 k-points) on 16 vCPUs (AMD EPYC).", "Our DFT code, PBEsol+U DFPT permittivity and Born charges with their ground state (28 atoms, 36 k-points, 48-point k-mesh for the field's response in a reduced basis, spin-polarised): 4.3 min on 16 vCPUs (AMD EPYC).", "phonopy, phonon spectrum and thermal properties from given force constants (14 atoms): 6 s on 4 vCPUs (Intel Xeon).", "phonopy, phonon density of states from given force constants (14 atoms): 3 s on 4 vCPUs (Intel Xeon).", "phonopy, phonon dispersion from given force constants (14 atoms): 2 s on 4 vCPUs (Intel Xeon).", "Together these used 22 vCPU-hours."]}}